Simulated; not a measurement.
{"formula": "Sr3RhCu3", "space_group": "C2/m", "property": "orbital make-up of the electronic states", "method": {"name": "r²SCAN, with Löwdin's projections of the states", "program": "our DFT code", "known_error": "In our tests on 61 crystals, our DFT code and VASP agreed within 0.05 eV on a centre and 1 point on a share nine times in ten, but another choice of orbitals often changes a share by 10 to 60% of itself, and typically moves a centre by 0.1 eV, or by 0.3 for an early metal's d and 0.7 for a metal's p."}, "notes": ["Our DFT code projects the states on free atoms' orbitals, made orthogonal by Löwdin's method, and our own script averages over energy, so counts and shares are approximate.", "A shell's centre is the mean energy of the middle 80% of its filled states, over all its element's atoms, and its marks are the means around their 10% and 90% points. Its count includes its share of the bonds, so a formally empty shell has one too.", "Energies are from the Fermi level, and states are counted down to −12 eV. A shell may have gaps between its marks, so its centre is a mean and needn't be a level. Weight in a distant band can pull a mark far out, and the centre too.", "Densities of states are of both spins, and are converged to about 5%, except beside narrow peaks and in dips. Those at the Fermi level are averaged over about 0.1 eV, so beside a steep edge they take in its tail.", "The rest of the states lies in shells that aren't named, such as most elements' outer s, or in no orbital, as between the atoms. Most metals' empty p shells aren't projected on, so their neighbours' counts and shares take in part of that weight.", "The empty d shell of Sr is projected on for the shares, and not for the counts.", "The d shell of Sr is wide enough to take in part of the neighbours' states, so its weight at the Fermi level can be too high."], "structure": {"cell": {"a": 11.254, "b": 4.291, "c": 15.266, "beta": 108.16}, "sites": [["Sr", "4i", 0.0206, 0, 0.3889], ["Sr", "4i", 0.1076, 0, 0.9208], ["Sr", "4i", 0.2467, 0, 0.2388], ["Rh", "4i", 0.2779, 0, 0.625], ["Cu", "4i", 0.2955, 0, 0.4638], ["Cu", "4i", 0.4143, 0, 0.9244], ["Cu", "4i", 0.4537, 0, 0.7715]], "relaxed_in": "r²SCAN", "starting_structure": "a calculated one from the Alexandria database"}, "values": {"filled_shells": {"Rh 4d": {"electrons_per_atom": 8.9, "centre_eV": -1.83, "lower_mark_eV": -3.5, "upper_mark_eV": -0.7}, "Cu 3d": {"electrons_per_atom": 9.8, "centre_eV": -2.84, "lower_mark_eV": -3.4, "upper_mark_eV": -1.9}}, "states_at_the_fermi_level_per_eV_per_atom": 0.39, "mean_states_per_eV_per_atom_in_ranges_from_the_fermi_level": {"−1.5 to 0 eV": 0.82, "−0.3 to 0 eV": 0.4, "0 to 0.3 eV": 0.48, "0 to 1.5 eV": 0.64}, "shares_at_the_fermi_level_percent": {"Sr 4d": 40, "Rh 4d": 15, "Cu 3d": 8, "the rest": 37}, "states_at_the_fermi_level_per_eV_per_atom_of_its_element": {"Sr 4d": 0.37, "Rh 4d": 0.4, "Cu 3d": 0.075}}, "ground_state": {"method": "r²SCAN", "program": "our DFT code", "energy_above_hull_meV_per_atom": 69, "magnetic_order": "none"}, "notes_on_the_results": {"notes": ["Within 1.5 eV of the Fermi level the density of states, per eV and atom and averaged over about 0.1 eV, is highest (1.38) at −1.00 eV. It stays above half of that from −1.98 to −0.53 eV, which reaches beyond those 1.5 eV. Within 1.5 eV of the Fermi level it is lowest (0.37) at −0.05 eV."]}, "run_times": {"this_property": ["Our DFT code, r²SCAN single point with density of states, 2 runs (14 atoms, 9×9×9 k-mesh, 17×17×17 k-mesh for the density of states): 5.6 to 6.6 min each on 16 vCPUs (AMD EPYC).", "Of these, the runs added for the analysis of the shells (methods run: r²SCAN) used 89 vCPU-minutes.", "Of these, the runs added for the analysis of the Fermi level (methods run: r²SCAN) used 1.8 vCPU-hours.", "A calculation may also rest on runs that weren't added for it."]}}